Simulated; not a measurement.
{"formula": "Lu2Mn12P7", "space_group": "P-6", "property": "electric field gradients and quadrupole couplings", "method": {"name": "r²SCAN", "program": "dft", "known_error": "In our tests on 74 crystals, none a known magnet or with a U, 83 quadrupole couplings lay typically 10% from the measured ones, but small ones can be far off, and in four salts with nearly degenerate d orbitals Fe's Mössbauer splittings were mostly 1.6 to 3 times too large."}, "notes": ["The gradients are for atoms at rest. Vzz is the tensor's principal value of largest size. A coupling is the size of eQVzz/h, for the isotope's tabulated quadrupole moment Q (Stone, IAEA, INDC(NDS)-0833, 2021). A site's number counts its element's sites in the structure's order.", "Spin–orbit coupling is left out, which can move the gradients at and beside Lu. In our tests it moved some heavy elements' by next to nothing, and Bi's in Bi₂Se₃ by over half.", "The remaining notes are on the crystal's structure and ground state.", "A non-collinear magnetic order, of which none was calculated, may be lower.", "r²SCAN can give a metal moments that are too large, or that the real one lacks, and can choose the wrong order.", "r²SCAN's large moments on Mn made several metals' volumes over 5% too large in our tests."], "caution": "Some of these results are doubtful; see the notes after them.", "values": {"sites": {"Lu1": {"Vzz_1e21_V_per_m2": -1.59, "asymmetry": 0.3, "isotope": "175Lu", "quadrupole_coupling_size_MHz": 134, "highest_NQR_line_MHz": 28.5}, "Lu2": {"Vzz_1e21_V_per_m2": -0.62, "asymmetry": 0.14, "isotope": "175Lu", "quadrupole_coupling_size_MHz": 52.6, "highest_NQR_line_MHz": 11.2}, "Mn1": {"Vzz_1e21_V_per_m2": 1.95, "asymmetry": 0.19, "Vzz_axis": "at right angles to c", "isotope": "55Mn", "quadrupole_coupling_size_MHz": 15.6, "highest_NQR_line_MHz": 4.64}, "Mn2": {"Vzz_1e21_V_per_m2": 2.08, "asymmetry": 0.8, "Vzz_axis": "at right angles to c", "isotope": "55Mn", "quadrupole_coupling_size_MHz": 16.6, "highest_NQR_line_MHz": 4.53}, "Mn3": {"Vzz_1e21_V_per_m2": 3.49, "asymmetry": 0.2, "Vzz_axis": "at right angles to c", "isotope": "55Mn", "quadrupole_coupling_size_MHz": 27.8, "highest_NQR_line_MHz": 8.29}, "Mn4": {"Vzz_1e21_V_per_m2": 1.36, "asymmetry": 0.68, "Vzz_axis": "at right angles to c", "isotope": "55Mn", "quadrupole_coupling_size_MHz": 10.8, "highest_NQR_line_MHz": 3.02}, "P1": {"Vzz_1e21_V_per_m2": 3.49, "asymmetry": 0.12}, "P2": {"Vzz_1e21_V_per_m2": 1.56, "asymmetry": 0.48}, "P3": {"Vzz_1e21_V_per_m2": 1.67, "asymmetry": 0.46}}}, "structure": {"cell": {"a": 9.584, "c": 3.628}, "sites": [["Lu", "1a", 0, 0, 0], ["Lu", "1d", "1/3", "2/3", 0.5], ["Mn", "3j", 0.0992, 0.3822, 0], ["Mn", "3j", 0.3908, 0.2187, 0], ["Mn", "3k", 0.0521, 0.7653, 0.5], ["Mn", "3k", 0.5337, 0.1034, 0.5], ["P", "1e", "2/3", "1/3", 0], ["P", "3j", 0.0859, 0.6206, 0], ["P", "3k", 0.2455, 0.0443, 0.5]], "relaxed_in": "r²SCAN", "starting_structure": "a calculated one from the Materials Project"}, "ground_state": {"method": "r²SCAN", "program": "dft", "energy_above_hull_meV_per_atom": 3, "magnetic_order": "antiferromagnetic"}, "notes_on_the_results": {"notes": ["By Löwdin's projections, Mn1's d orbitals hold 5.87 electrons, and dxy + dx²−y² − (dxz + dyz)/2 − dz² is +0.14, with z along the axis of Vzz; Mn2's d orbitals hold 5.89 electrons, and dxy + dx²−y² − (dxz + dyz)/2 − dz² is +0.13, with z along the axis of Vzz; Mn3's d orbitals hold 5.93 electrons, and dxy + dx²−y² − (dxz + dyz)/2 − dz² is +0.16, with z along the axis of Vzz. These counts move charge from anions to cations, so they compare only between sites with like neighbours, and to about 0.03 electron. A positive imbalance makes Vzz more positive, but uneven p orbitals, which aren't counted, often outweigh it.", "At Lu1, Lu2, P1, P2 and P3, a coarser mesh of k-points may change the gradient by up to a quarter, or by 0.04 × 10²¹ V/m² where it is small.", "The gradients are those of the magnetic state, whose order, uneven filling of the orbitals or slight distortion can give a site a gradient or an asymmetry that the structure's symmetry forbids. Where it makes a site's atoms differ, the largest is given. Vzz runs from −1.88 to +1.95 at Mn1, from −1.54 to +2.08 at Mn2, from +1.54 to +3.49 at Mn3, from −1.29 to +1.36 at Mn4, from −0.90 to +1.56 at P2 and from +1.20 to +1.67 at P3. An NQR line leaves out the hyperfine field of that order, which would split it.", "Where the asymmetry is near 1, Vzz's sign and axis say little.", "The remaining notes are on the crystal's structure and ground state.", "In its magnetic order, a distortion strains the crystal by up to 0.3% and shifts atoms by up to 0.04 Å, which is averaged out in the structure that is given."]}, "run_times": {"this_property": ["r²SCAN single point with electric field gradients, 2 runs (42 atoms, spin-polarised): 7.3 min (96 k-points) and 23 min (168 k-points) on 16 vCPUs (AMD EPYC).", "r²SCAN single point (42 atoms, 252 k-points, spin-polarised): 47 min on 16 vCPUs (AMD EPYC).", "Together these used 21 vCPU-hours."]}}